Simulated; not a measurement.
{"formula": "Au8In2Sb", "space_group": "C2/m", "property": "plasma frequency and Fermi velocity", "method": {"name": "r²SCAN", "program": "The DFT code and BoltzTraP2 26.3.1", "known_error": "In our tests on 28 metals, its plasma frequencies missed the measured ones by 13% in the median and were mostly too high, most of all in the magnets Fe and FeSn, at 1.7 and 2.6 times the measured."}, "notes": ["BoltzTraP2 interpolated the bands from 5768 irreducible k-points. The sums over the Fermi surface are at 300 K, without spin–orbit coupling. The plasma frequency is Drude's, unscreened. All electrons are taken to have one mean free path λ, which isn't calculated. Correlations that make electrons heavier are left out."], "values": {"plasma_frequency_eV": 4.93, "rms_fermi_velocity_1e5_m_per_s": 8.07, "resistivity_times_mean_free_path_1e-16_ohm_m2": 17.5, "lowest_plasma_frequency_eV": 4.7, "highest_plasma_frequency_eV": 5.14, "resistivity_times_mean_free_path_along_best_axis_1e-16_ohm_m2": 16.1, "resistivity_times_mean_free_path_along_worst_axis_1e-16_ohm_m2": 18.6}, "structure": {"cell": {"a": 6.947, "b": 12.976, "c": 5.38, "beta": 113.41}, "sites": [["Au", "4g", 0, 0.2272, 0], ["Au", "4i", 0.4347, 0, 0.224], ["Au", "8j", 0.2051, 0.1167, 0.7128], ["In", "4h", 0, 0.3051, 0.5], ["Sb", "2a", 0, 0, 0]], "relaxed_in": "r²SCAN", "starting_structure": "a calculated one from the Alexandria database"}, "ground_state": {"method": "r²SCAN", "program": "dft", "energy_above_hull_meV_per_atom": 78, "magnetic_order": "none"}, "notes_on_the_results": {"notes": ["The plasma frequency is 5.14 eV at 16° from the normal to the ab plane, 4.93 along b and 4.70 at 16° from a, with a root mean square of 4.93. On their own k-mesh, these sums have 0.29 states per eV and atom at the Fermi level.", "The resistivity times λ is 16.1 × 10⁻¹⁶ Ω m² at 17° from the normal to the ab plane, 18.0 along b and 18.6 at 17° from a, with a harmonic mean of 17.5."]}, "run_times": {"this_property": ["r²SCAN single point with band energies, 17 runs (11 atoms, 216 k-points): from 16 s (bands at 320 k-points) to 61 s (bands at 824 k-points) on 16 vCPUs, summing to 11 min.", "BoltzTraP2, band interpolation and Boltzmann transport, 4 runs (11 atoms, 6 bands): from 8 s (109 irreducible k-points) to 35 s (2,051 irreducible k-points) on 4 vCPUs (AMD EPYC), summing to 67 s.", "BoltzTraP2, band interpolation and Boltzmann transport (11 atoms, 6 bands, 5,768 irreducible k-points): 89 s on 32 vCPUs (Intel Xeon).", "Together these used 3.7 vCPU-hours."]}}